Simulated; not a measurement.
{"formula": "La5ZnSi2", "space_group": "I4/mcm", "property": "a calculation that gave no result", "of": {"calculation": "the spins' linear response", "settings": {"transition": "Curie", "functional": "r2SCAN"}}, "method": {"name": "the spins' linear response, for the crystal as relaxed in r²SCAN", "program": "dft"}, "caution": "The crystal's structure or ground state is in some doubt; see the notes after the results.", "structure": {"cell": {"a": 7.987, "c": 14.512}, "sites": [["La", "4c", 0, 0, 0], ["La", "16l", 0.1802, 0.6802, 0.1446], ["Zn", "4a", 0, 0, 0.25], ["Si", "8h", 0.3889, 0.8889, 0]], "relaxed_in": "r²SCAN", "starting_structure": "a calculated one from the Alexandria database"}, "ground_state": {"method": "r²SCAN", "program": "dft", "energy_above_hull_meV_per_atom": 25, "magnetic_order": "ferromagnetic", "kind_of_order_is_decided_in_this_method": false}, "notes_on_the_results": {"notes": ["The calculation in r²SCAN gave no ordering temperature. The response couldn't be completed, as happens where a moment dies on the finer mesh or the state is unstable, so there are no values.", "The remaining notes are on the crystal's structure and ground state.", "The magnetic order is undecided, since the lowest states are too close to rank with confidence. DFT often gives a metal weak moments that the real one lacks, so this one's may not be real."]}, "run_times": {"this_calculation": ["r²SCAN single point (16 atoms, 32 k-points, spin-polarised, light settings): 43 s on 4 vCPUs (Intel Xeon).", "r²SCAN single point with exchange couplings, stopped by an error (16 atoms, 245 k-points, spin-polarised): 77 s on 16 vCPUs (AMD EPYC).", "Together these used 23 vCPU-minutes."]}}